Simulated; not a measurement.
{"formula": "Ni2Mo3O8", "space_group": "P6_3mc", "property": "a calculation that gave no result", "of": "relaxed structure and ground state", "method": {"name": "r²SCAN", "program": "ABINIT 10.8.3", "in_general": "The crystal is relaxed with density functional theory in ABINIT, a plane-wave PAW code, using r²SCAN, a meta-GGA functional, with spin. DFT starts from a learned potential's guess (PET-MAD or PET-OMat) where that lies near the starting structure, and from the starting structure too where the guess goes far. A few collinear magnetic orders are tried wherever a moment survives, and the relaxation keeps the starting symmetry unless such an order lowers it. All this is at 0 K, for perfectly ordered crystals, without zero-point energy, spin–orbit coupling, a Hubbard U or long-range dispersion forces. ABINIT's PAW files are the JTH set, which was made with PBE."}, "notes": ["Its times may leave out other runs that it had begun."], "structure": {"relaxed_in": null, "starting_structure": "a calculated one from the Materials Cloud three-dimensional crystals database, as copied in the data set Massive Atomic Diversity", "before_relaxation": {"space_group": "P6_3mc", "cell": {"a": 5.716, "c": 9.748}, "sites": [["Ni", "2b", "1/3", "2/3", 0], ["Ni", "2b", "1/3", "2/3", 0.4347], ["Mo", "6c", 0.1466, 0.8534, 0.6994], ["O", "2a", 0, 0, 0.0565], ["O", "2b", "1/3", "2/3", 0.8033], ["O", "6c", 0.1706, 0.8294, 0.3167], ["O", "6c", 0.4892, 0.5108, 0.58]]}}, "notes_on_the_results": {"notes": ["The electrons did not reach self-consistency."]}, "run_times": {"this_calculation": ["The learned potential PET-OMat, first guess at the structure, which DFT may not use (26 atoms): 15 s on 4 vCPUs (AMD EPYC).", "ABINIT, r²SCAN single point, with its SCF unconverged, 2 runs (26 atoms, 18 k-points, spin-polarised, light settings): 3.7 to 4.9 h each on 16 vCPUs (AMD EPYC).", "ABINIT, check of an input that wasn't run, unfinished, 2 runs: 2 s each on 16 vCPUs (AMD EPYC).", "ABINIT, r²SCAN single point, 33 runs: from 9.0 min (26 atoms, 18 k-points, light settings) to 6.5 h (52 atoms, 16 k-points, spin-polarised, light settings) on 16 vCPUs, summing to 49 h.", "The learned potential PET-OMat, finite-difference Hessian to precondition DFT's relaxation, 8 runs (26 atoms): 9 to 17 s each on 4 vCPUs, summing to 92 s.", "ABINIT, r²SCAN relaxation, 9 runs (26 atoms, spin-polarised): from 1.8 h (32 k-points, 4 steps) to 7.6 h (196 k-points, 4 steps) on 16 vCPUs (AMD EPYC), summing to 26 h.", "ABINIT, r²SCAN single point, unfinished, 8 runs (52 atoms, spin-polarised, light settings): from 8.0 h (54 k-points) to 8.0 h (16 k-points) on 16 vCPUs, summing to 64 h.", "ABINIT, r²SCAN relaxation, unfinished (26 atoms, 196 k-points, spin-polarised): 8.0 h on 16 vCPUs (AMD EPYC).", "ABINIT, r²SCAN single point with band energies, with its SCF unconverged, 2 runs (26 atoms, 196 k-points, spin-polarised): 3.0 to 3.1 h each on 16 vCPUs (AMD EPYC).", "Together these used 2598 vCPU-hours."]}}